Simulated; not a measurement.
{"formula": "MgMn4S8", "space_group": "R-3m", "property": "orbital make-up of the electronic states", "method": {"name": "r²SCAN, with Löwdin's projections of the states", "program": "our DFT code", "known_error": "In our tests on 61 crystals, our DFT code and VASP agreed within 0.05 eV on a centre and 1 point on a share nine times in ten, but another choice of orbitals often changes a share by 10 to 60% of itself, and typically moves a centre by 0.1 eV, or by 0.3 for an early metal's d and 0.7 for a metal's p."}, "notes": ["Our DFT code projects the states on free atoms' orbitals, made orthogonal by Löwdin's method, and our own script averages over energy, so counts and shares are approximate.", "A shell's centre is the mean energy of the middle 80% of its filled states, over all its element's atoms, and its marks are the means around their 10% and 90% points. Its count includes its share of the bonds, so a formally empty shell has one too.", "Energies are from the Fermi level, and states are counted down to −12 eV, or −17 for S 3p. A shell may have gaps between its marks, so its centre is a mean and needn't be a level. Weight in a distant band can pull a mark far out, and the centre too.", "Densities of states are of both spins, and are converged to about 5%, except beside narrow peaks and in dips. Those at the Fermi level are averaged over about 0.1 eV, so beside a steep edge they take in its tail.", "The rest of the states lies in shells that aren't named, such as most elements' outer s, or in no orbital, as between the atoms. Most metals' empty p shells aren't projected on, so their neighbours' counts and shares take in part of that weight.", "The remaining notes are on the crystal's structure and ground state.", "Without a U, r²SCAN can turn an insulating sulfide or selenide with moments into a metal, as r²SCAN did GaV₄S₈ in our tests, though most such metals had no gap in HSE06 either.", "r²SCAN can give a metal moments that are too large, or that the real one lacks, and can choose the wrong order."], "caution": "The crystal's structure or ground state is in some doubt; see the notes after the results.", "structure": {"cell": {"a": 6.914, "c": 18.145}, "sites": [["Mg", "3a", 0, 0, 0], ["Mn", "3b", 0, 0, 0.5], ["Mn", "9d", 0.5, 0, 0.5], ["S", "6c", 0, 0, 0.2376], ["S", "18h", 0.1597, 0.8403, 0.0933]], "relaxed_in": "r²SCAN", "starting_structure": "a calculated one from the Materials Project"}, "values": {"filled_shells": {"Mn 3d": {"electrons_per_atom": 5.2, "centre_eV": -3.83, "lower_mark_eV": -5.4, "upper_mark_eV": -2.0}, "S 3p": {"electrons_per_atom": 4.8, "centre_eV": -3.63, "lower_mark_eV": -5.7, "upper_mark_eV": -1.5}}, "states_at_the_fermi_level_per_eV_per_atom": 0.23, "mean_states_per_eV_per_atom_in_ranges_from_the_fermi_level": {"−1.5 to 0 eV": 0.25, "−0.3 to 0 eV": 0.22, "0 to 0.3 eV": 0.32, "0 to 1.5 eV": 0.76}, "shares_at_the_fermi_level_percent": {"S 3p": 55, "Mn 3d": 40, "the rest": 5}, "states_at_the_fermi_level_per_eV_per_atom_of_its_element": {"Mn 3d": 0.29, "S 3p": 0.2}}, "ground_state": {"method": "r²SCAN", "program": "our DFT code", "energy_above_hull_meV_per_atom": 32, "magnetic_order": "ferrimagnetic", "kind_of_order_is_decided_in_this_method": false}, "notes_on_the_results": {"notes": ["Within 1.5 eV of the Fermi level the density of states, per eV and atom and averaged over about 0.1 eV, is highest (1.25) at +1.20 eV. It stays above half of that from +0.58 to +1.43 eV. Within 1.5 eV of the Fermi level it is lowest (0.10) at −0.45 eV.", "The remaining notes are on the crystal's structure and ground state.", "The magnetic order is undecided, since the lowest states are too close to rank with confidence.", "The Mn ions lie on a symmetry axis and, by a rough count from the net moment, may have their d level partly filled, and no run started from a Jahn–Teller distortion that alternates from ion to ion. So r²SCAN could have missed a gap that needs such a distortion, or an order of the orbitals or charges."]}, "run_times": {"this_property": ["Our DFT code, r²SCAN single point with density of states (13 atoms, 6×6×6 k-mesh, 12×12×12 k-mesh for the density of states, spin-polarised): 53 s on 16 vCPUs (AMD EPYC)."]}}